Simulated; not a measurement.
{"formula": "Ac2NiO4", "space_group": "I4/mmm", "property": "lattice thermal conductivity", "of": {"temperature_K": 300}, "method": {"name": "the phonons' Boltzmann equation with three-phonon, four-phonon and isotope scattering but none by spins, and wave-like tunnelling between branches, on forces from r²SCAN+U", "program": "The DFT code, phono3py 4.13 and FourPhonon 1.3, with our own scripts for the force constants"}, "notes": ["The crystal is taken as perfectly ordered, and any mixing of its elements on one kind of site, as in a solid solution, would usually lower the conductivity, and greatly if their masses differ widely.", "The conductivity is a mean over directions, for the perfect lattice as it is at 0 K, whether or not that survives to this temperature.", "The force constants were fitted to the forces in 50 randomly displaced supercells, with Born charges found by perturbation theory with PBEsol+U, on the crystal as relaxed in that, with a U of 6.2 eV on Ni.", "The strongest bonds set the cubic forces' share, which says little of a loosely held atom.", "The carriers' medians are weighted by the heat that each mode carries, and that of the free path needn't be the product of the other two. These medians follow whichever modes still carry the heat, so more scattering can raise them.", "Branches are counted from the lowest at each wavevector.", "The phonons' mesh has 1,690 wavevectors, and a listed mode's share of the heat is that of all its equivalent wavevectors together. The modes nearest Γ also stand for the longer waves that the mesh misses, so their shares, and those of the lowest frequencies, depend on the mesh. The four-phonon rates are sampled at random, so the lifetime and share of a mode that is scattered mostly that way can be far off.", "Tunnelling between branches is in the conductivity, and is left out of the shares of the heat and of the medians.", "An element's sites are numbered in the order in which the structure lists them.", "The heat capacity and the diffusivity too are the vibrations' alone.", "Ac is taken as one isotope, and the defects that radioactive decay leaves in a real crystal, which lower its conductivity, are left out.", "Wavevectors q are in the reciprocal axes of the conventional cell.", "The vibrations are calculated without spin–orbit coupling, which can shift them with such heavy atoms.", "The remaining notes are on the crystal's structure and ground state.", "In our tests on oxides of divalent Mn or Ni, the gap in r²SCAN with a U was mostly too narrow, by up to 1.8 eV.", "r²SCAN+U can choose the wrong magnetic order, or give one to a crystal that really has none."], "caution": "Some of these results are doubtful; see the notes after them.", "structure": {"cell": {"a": 3.947, "c": 13.11}, "sites": [["Ni", "2a", 0, 0, 0], ["Ac", "4e", 0, 0, 0.3643], ["O", "4c", 0, 0.5, 0], ["O", "4e", 0, 0, 0.1737]], "relaxed_in": "r²SCAN+U (U = 2.4 eV on Ni)", "starting_structure": "a calculated one from the Alexandria database"}, "values": {"conductivity_W_per_m_K": 3.1, "conductivity_by_axis_W_per_m_K": {"a": 3.1, "b": 3.1, "c": 3.1}, "isotopically_pure_conductivity_W_per_m_K": 3.1, "conductivity_in_100_nm_grains_W_per_m_K": 2.3, "conductivity_by_axis_within_one_100_nm_grain_W_per_m_K": {"a": 2.3, "b": 2.3, "c": 2.2}, "frequency_below_which_heat_is_carried_in_100_nm_grains_cm-1": {"50%": 82, "90%": 365}, "percent_of_heat_by_the_lowest_three_branches_in_100_nm_grains": 46, "lattice_thermal_diffusivity_mm2_per_s": 1.3, "isochoric_heat_capacity_MJ_per_m3_K": 2.44, "heat_carriers": {"median_free_path_nm": 21, "median_speed_km_per_s": 2.7, "median_lifetime_ps": 7.8, "percent_of_heat_capacity_that_carries_half_the_heat": 0.63}, "frequency_below_which_heat_is_carried_cm-1": {"50%": 44, "90%": 312}, "percent_of_heat_by_frequency_cm-1": {"0 to 50": 52, "50 to 100": 18, "100 to 150": 5, "150 to 200": 6, "200 to 250": 4, "250 to 300": 4, "300 to 350": 4, "350 to 400": 1, "400 to 450": 1, "450 to 500": 1, "over 500": 5}, "percent_of_heat_by_branch": {"1": 18, "2": 26, "3": 17, "4": 4, "5": 7, "6": 0, "7 to 21": 27}, "modes_that_carry_the_most_heat": [{"branch": 2, "at": "q = (1/13, 0, 0)", "equivalent_wavevectors": 4, "frequency_cm-1": 18, "speed_km_per_s": 2.8, "lifetime_ps": 92, "percent_of_heat": 5.1}, {"branch": 3, "at": "q = (1/13, 0, 1/5)", "equivalent_wavevectors": 8, "frequency_cm-1": 43, "speed_km_per_s": 5.0, "lifetime_ps": 18, "percent_of_heat": 5.1}, {"branch": 3, "at": "q = (1/13, 0, 0)", "equivalent_wavevectors": 4, "frequency_cm-1": 35, "speed_km_per_s": 5.2, "lifetime_ps": 24, "percent_of_heat": 4.6}, {"branch": 1, "at": "q = (0, 0, 1/5)", "equivalent_wavevectors": 2, "frequency_cm-1": 14, "speed_km_per_s": 2.8, "lifetime_ps": 160, "percent_of_heat": 3.1}, {"branch": 2, "at": "q = (0, 0, 1/5)", "equivalent_wavevectors": 2, "frequency_cm-1": 14, "speed_km_per_s": 2.8, "lifetime_ps": 160, "percent_of_heat": 3.1}, {"branch": 2, "at": "q = (1/13, 0, 1/5)", "equivalent_wavevectors": 8, "frequency_cm-1": 24, "speed_km_per_s": 2.8, "lifetime_ps": 33, "percent_of_heat": 2.8}, {"branch": 1, "at": "q = (1/13, 0, 1/5)", "equivalent_wavevectors": 8, "frequency_cm-1": 21, "speed_km_per_s": 2.5, "lifetime_ps": 39, "percent_of_heat": 2.7}, {"branch": 2, "at": "q = (1/13, 1/13, 1/5)", "equivalent_wavevectors": 8, "frequency_cm-1": 33, "speed_km_per_s": 2.9, "lifetime_ps": 26, "percent_of_heat": 2.3}], "heat_capacity_weighted_anharmonic_linewidth_percent_of_frequency": 6.2, "cubic_forces_at_classical_thermal_displacements_percent_of_harmonic": 14, "four_phonon_percent_of_heat_carrying_phonons_scattering": 19, "tunnelling_percent_of_conductivity": 13}, "ground_state": {"method": "r²SCAN+U", "program": "dft", "energy_above_hull_meV_per_atom": 0, "magnetic_order": "antiferromagnetic"}, "notes_on_the_results": {"notes": ["The forces are those of the antiferromagnetic state that was calculated, at 0 K. Its spins then have less symmetry than the crystal, so the fit averages the force constants over their domains, and misses the harmonic forces by 1.0%. Heat that the spins carry is left out, and so is their scattering of phonons. That scattering would lower the lattice's part, above all where the spins are disordered. In our test at 300 K, MnF₂, MnO and MnTe, and NiO and Fe₂O₃ with a U, came out at 0.7 to 1.4 times their measured conductivities, but Cr₂O₃ at 3.4 times.", "The conductivity would be 25% higher without four-phonon scattering, and unchanged in the relaxation-time approximation.", "Our own correction for the longest sound waves, which phono3py's mesh samples poorly, gives 12% of the conductivity.", "The grains' walls are taken to scatter every phonon. The conductivity in grains includes 0.40 W/(m K) of tunnelling, which was calculated again with the walls' scattering added to the modes' widths. The values by axis within one grain include tunnelling.", "Tunnelling isn't calculated again for the mean values without four-phonon scattering and with one isotope of each element, but is held at 0.40 W/(m K).", "By the fitted force constants, the lowest optical mode at Γ is 66 cm⁻¹, moving the atoms mostly perpendicular to c, with 98% of its kinetic energy on Ac; and the lowest mode of the waves that double the cell, at q = (1/2, 1/2, 0), is 44 cm⁻¹, moving the atoms mostly perpendicular to c, with 51% of its kinetic energy on O (41% on O2) and 49% on Ac. A mode can be low because its atoms are heavy, so these shares needn't show which atom is held most loosely.", "At 300 K its phonons are strongly damped. Heat then also shifts their frequencies, which is left out, and can change the value by a third or more.", "A separate calculation of its harmonic spectrum, by frozen waves, found no imaginary mode at its own wavevectors."], "on_the_method": {"known_error": "In our test of r²SCAN near 300 K on 7 crystals with such strongly damped phonons, it was typically a factor of 1.4 from the measured value, and mostly too low. None of those was a metal or a magnet, or held hydrogen."}}, "run_times": {"this_property": ["Drawing of randomly displaced supercells: 1 s on 4 vCPUs (Intel Xeon).", "r²SCAN+U single point, 54 runs (spin-polarised): from 42 s (42 atoms, 2×2×2 k-mesh) to 6.7 min (70 atoms, 12 k-points) on 16 vCPUs, summing to 91 min.", "PBEsol+U single point, 2 runs (14 atoms, spin-polarised): 10 s (48 k-points) and 23 s (200 k-points) on 4 vCPUs (AMD EPYC).", "PBEsol+U relaxation (14 atoms, 48 k-points, spin-polarised, 7 steps): 50 s on 4 vCPUs (AMD EPYC).", "PBEsol+U single point with band energies (14 atoms, 200 k-points, bands at 59 k-points, spin-polarised): 37 s on 16 vCPUs (Intel Xeon).", "PBEsol+U single point with band energies (14 atoms, 200 k-points, bands at 13 k-points, spin-polarised): 22 s on 4 vCPUs (AMD EPYC).", "PBEsol+U DFPT permittivity and Born charges with their ground state (14 atoms, 96 k-points, 384-point k-mesh for the field's response in a reduced basis, spin-polarised): 4.3 min on 16 vCPUs (AMD EPYC).", "phono3py and FourPhonon, phonon Boltzmann transport with three-phonon scattering and randomly sampled four-phonon processes, after a fit of force constants to given forces (7 atoms, 1,690 three-phonon q-points): 4.3 min on 16 vCPUs (Intel Xeon).", "Together these used 27 vCPU-hours."]}}